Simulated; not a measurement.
{"formula": "Ca3AsCl3", "space_group": "Pm-3m", "property": "point defect", "of": {"defect": "Cl vacancy"}, "method": {"name": "HSE06 supercell at one k-point, with the atoms held where r²SCAN+rVV10 left them after a search in PBEsol, and corrected for its size", "program": "VASP 6.6.1, with our DFT code for the band gap and the permittivities, and pydefect 0.10.1 for the correction", "known_error": "Seven anion vacancies' levels were 0.5 eV from measured ones on average."}, "notes": ["The remaining notes are on the crystal's structure and ground state.", "The gap in r²SCAN+rVV10 is typically 20 to 30% too narrow, by our tests."], "caution": "Some of these results are doubtful; see the notes after them.", "values": {"host_band_gap_eV": 2.73, "stable_charges": [1, 0], "transition_levels": [{"charges": "+1/0", "above_valence_band_eV": 1.75, "below_conduction_band_eV": 0.98}]}, "structure": {"cell": {"a": 5.716}, "sites": [["Ca", "3c", 0, 0.5, 0.5], ["As", "1b", 0.5, 0.5, 0.5], ["Cl", "3d", 0.5, 0, 0]], "relaxed_in": "r²SCAN+rVV10", "starting_structure": "a calculated one from the Materials Project"}, "ground_state": {"method": "r²SCAN+rVV10", "program": "our DFT code", "energy_above_hull_meV_per_atom": 0, "magnetic_order": "none"}, "notes_on_the_results": {"notes": ["Charges from +1 to −1 were calculated, in a supercell of 56 atoms whose images lie 11.4 Å apart. There, at one k-point, VASP relaxed seven defect structures with PBEsol, and then, with r²SCAN+rVV10, the best at each charge that the defect held. A relaxation stops, often at its first step in the second functional, once it is predicted to gain under 4 meV more in the first or 8 meV in the second, and that gain is counted. One that runs out of steps may have up to 50 meV left. The size correction (after Kumagai and Oba) uses a static permittivity of 9.4.", "VASP then ran HSE06 on three of the defect's structures and on the perfect cell, with the atoms held. Those are the states that were stable in r²SCAN or might become so, and the hybrid hasn't tested any other charge. The valence-band top is the perfect cell's highest level, moved by r²SCAN's step from its k-point to the true top, and the gap of 2.7 eV is HSE06's by our DFT code.", "As the Fermi level rises through the gap, the defect's charge goes from +1 to 0. (+1/0) lies 1.75 eV above the valence-band top and 0.98 eV below the conduction-band bottom. No negative state was found to be stable in the gap (though the crossing (0/−1) lies only 0.09 eV inside the conduction band).", "Counting from the valence-band top, the study from r²SCAN+rVV10's energies, in the same gap, has (+1/0) at 1.57 eV.", "At a charge of +1, its 4 nearest Ca (at first 2.86 Å away) move about 0.15 Å outwards. At a charge of 0, with one unpaired electron and 68% of the atoms' spin on four Ca, its 4 nearest Ca (at first 2.86 Å away) move by under 0.05 Å on average.", "HSE06 often makes so wide a gap too narrow, by a few tenths of an eV or, in the widest, by over 2 eV, so levels may lie further from one edge or both than is given, and one just inside the true gap may be missed."]}, "run_times": {"this_property": ["Our DFT code, r²SCAN single point, 2 runs (7 atoms): 3 s (54 k-points) and 5 s (256 k-points) on 4 vCPUs (Intel Xeon).", "Our DFT code, r²SCAN single point with band energies, 3 runs (7 atoms): from 3 s (54 k-points, bands at 3 k-points) to 6 s (54 k-points, bands at 36 k-points) on 4 vCPUs (Intel Xeon), summing to 13 s.", "Our DFT code, HSE06 single point (7 atoms, 54 k-points): 40 s on 16 vCPUs (Intel Xeon).", "Our DFT code, r²SCAN DFPT Γ-point phonons, permittivity and Born charges with their ground state (7 atoms, 5×5×5 k-mesh, 6×6×6 k-mesh for the field's response in a reduced basis): 52 s on 16 vCPUs (Intel Xeon).", "pydefect, finite-size charge corrections, 8 runs: 2 to 3 s each on 4 vCPUs (AMD EPYC), summing to 19 s.", "Its runs, timed or not, include those on the perfect crystal, and the semilocal search for the defect's structures."]}}